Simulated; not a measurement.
{"formula": "Mg2GaBi", "space_group": "P4/mmm", "property": "electric field gradients and quadrupole couplings", "method": {"name": "r²SCAN", "program": "dft", "known_error": "In our tests on 74 crystals, 83 quadrupole couplings of various elements lay typically 10% from the measured ones, and within 25% four times in five, though small ones can be far off."}, "notes": ["The gradients are for atoms at rest. Vzz is the tensor's principal value of largest size. A coupling is the size of eQVzz/h, for the isotope's tabulated quadrupole moment Q (Stone, IAEA, INDC(NDS)-0833, 2021, and for Bi arXiv:2503.19488). The gradients are calculated with harder PAW data than usual, which can change the gradients at elements other than Bi by about a tenth.", "Spin–orbit coupling is left out, which can move the gradients at and beside Bi. In our tests it moved some heavy elements' by next to nothing, and Bi's in Bi₂Se₃ by over half."], "caution": "Some of these results are doubtful; see the notes after them.", "structure": {"cell": {"a": 4.705, "c": 4.147}, "sites": [["Mg", "2e", 0, 0.5, 0.5], ["Ga", "1a", 0, 0, 0], ["Bi", "1c", 0.5, 0.5, 0]], "relaxed_in": "r²SCAN", "starting_structure": "a calculated one from the Alexandria database"}, "values": {"sites": {"Mg": {"Vzz_1e21_V_per_m2": 0.07, "asymmetry": 0.76, "isotope": "25Mg", "quadrupole_coupling_size_MHz": 0.346, "highest_NQR_line_MHz": 0.095}, "Ga": {"Vzz_1e21_V_per_m2": -5.2, "asymmetry": 0.0, "isotope": "69Ga", "quadrupole_coupling_size_MHz": 21.5, "highest_NQR_line_MHz": 10.7}, "Bi": {"Vzz_1e21_V_per_m2": -28.3, "asymmetry": 0.0, "Vzz_axis": "along c", "isotope": "209Bi", "quadrupole_coupling_size_MHz": 289, "highest_NQR_line_MHz": 48.1}}}, "ground_state": {"method": "r²SCAN", "program": "dft", "energy_above_hull_meV_per_atom": 181, "magnetic_order": "none"}, "notes_on_the_results": {"notes": ["By Löwdin's projections, Bi's p orbital along the axis of Vzz holds 1.54 electrons, and the two across it 1.26 each on average. These counts move charge from anions to cations, so they compare only between sites with like neighbours, and to about 0.03 electron. In our tests such counts followed large changes of a gradient, but not always those of about 10%.", "At Mg and Ga, a coarser mesh of k-points may change the gradient by up to a quarter, or by 0.04 × 10²¹ V/m² where it is small."]}, "run_times": {"this_property": ["r²SCAN single point with electric field gradients (4 atoms, 10,982 k-points, 800 eV cutoff): 42 s on 16 vCPUs (AMD EPYC).", "r²SCAN single point with electric field gradients (4 atoms, 4,312 k-points, 800 eV cutoff): 56 s on 4 vCPUs (AMD EPYC).", "r²SCAN single point (4 atoms, 2,156 k-points): 18 s on 4 vCPUs (AMD EPYC).", "Together these used 16 vCPU-minutes."]}}